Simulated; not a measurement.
{"formula": "Ba4OF6", "space_group": "P6_3mc", "property": "phonon spectrum", "method": {"name": "harmonic phonons by finite displacements in r²SCAN", "program": "The DFT code for the forces and phonopy 4.13 for the interpolation, with our own scripts for the force constants and sums", "known_error": "In our tests of r²SCAN on insulators without moments, the highest optical frequency at Γ, without any longitudinal shift, was typically 1.3% from the measured one (91 crystals) and the entropy at 298 K 1.2% (62), with nine in ten within about 6 and 4%, but one soft polar mode was 30% too low."}, "notes": ["The force constants are from frozen waves at 4 distinct wavevectors, on a superlattice that is at least 13 Å across.", "The LO–TO splitting is from Born charges and ε∞ found by perturbation theory with r²SCAN.", "The optical frequencies at Γ are without the shift of the longitudinal modes.", "The sums over the modes are given whether or not the crystal survives to each temperature, and leave out anharmonicity and thermal expansion.", "An instability between the calculated wavevectors could be missed, as could a weak one to a uniform strain.", "The Debye temperature is that of a Debye spectrum with the same mean frequency, and can lie far from the usual one, which rests on the sound waves.", "The dispersion's lines are in the reciprocal axes of the conventional cell, and run from Γ up to the wave that doubles the primitive cell. A point with * is interpolated, which is least sure for the lowest branches, and can make a real mode imaginary. At ζ = 0 the longitudinal modes have their shift for that direction.", "The remaining notes are on the crystal's structure and ground state.", "The gap of a halide in r²SCAN is typically 25 to 35% too narrow, by our tests."], "caution": "The crystal's structure or ground state is in some doubt; see the notes after the results.", "values": {"has_imaginary_modes": false, "highest_frequency_cm-1": 463, "optical_frequencies_at_gamma_cm-1": [40, 45, 45, 65, 65, 69, 69, 69, 72, 87, 87, 98, 98, 103, 103, 105, 105, 122, 128, 128, 129, 129, 129, 135, 142, 143, 149, 154, 154, 160, 161, 164, 164, 171, 171, 177, 177, 177, 180, 187, 187, 190, 190, 200, 213, 213, 215, 215, 220, 232, 249, 250, 257, 257, 269, 269, 284, 366, 378, 410, 410, 418, 418], "highest_longitudinal_frequency_at_gamma_cm-1": 463, "frequencies_at_zone_boundary_cm-1": {"L": [19, 19, 36, 36, 47, 47, 50, 50, 65, 65, 73, 73, 85, 85, 90, 90, 98, 98, 101, 101, 106, 106, 121, 121, 125, 125, 140, 140, 140, 140, 161, 161, 170, 170, 173, 173, 175, 175, 182, 182, 183, 183, 192, 192, 194, 194, 209, 209, 209, 209, 216, 216, 241, 241, 250, 250, 262, 262, 312, 312, 400, 400, 414, 414, 427, 427], "M": [22, 26, 29, 41, 61, 63, 65, 68, 70, 70, 79, 79, 83, 86, 87, 96, 98, 104, 104, 105, 123, 125, 125, 130, 134, 138, 138, 143, 145, 148, 154, 156, 162, 162, 164, 165, 166, 166, 174, 175, 179, 187, 188, 189, 193, 195, 204, 208, 209, 214, 214, 215, 245, 250, 251, 257, 259, 262, 306, 320, 368, 373, 404, 414, 427, 461], "A": [28, 28, 28, 28, 49, 49, 49, 49, 56, 56, 59, 59, 82, 82, 82, 82, 93, 93, 106, 106, 106, 106, 125, 125, 125, 125, 139, 139, 148, 148, 165, 165, 165, 165, 170, 170, 178, 178, 178, 178, 190, 190, 192, 192, 192, 192, 215, 215, 215, 215, 216, 216, 250, 250, 264, 264, 264, 264, 290, 290, 412, 412, 413, 413, 413, 413]}, "dispersion_cm-1": {"(ζ, 0, 0)": {"ζ = 0": [0, 0, 0, 40, 45, 45, 65, 65, 69, 69, 69, 72, 87, 87, 98, 98, 103, 105, 105, 105, 122, 128, 128, 129, 129, 134, 135, 142, 143, 149, 154, 154, 160, 161, 164, 167, 171, 171, 177, 177, 180, 186, 187, 190, 190, 200, 202, 213, 215, 215, 220, 232, 241, 249, 250, 257, 257, 269, 284, 325, 366, 378, 410, 410, 418, 463], "ζ = 1/4*": [11, 17, 37, 37, 49, 50, 63, 67, 67, 69, 75, 76, 86, 91, 94, 95, 98, 105, 105, 107, 123, 125, 126, 130, 133, 134, 135, 144, 145, 147, 155, 157, 158, 161, 164, 167, 169, 169, 175, 175, 178, 186, 187, 191, 192, 196, 203, 210, 214, 214, 217, 221, 243, 250, 250, 257, 257, 266, 295, 323, 367, 376, 406, 412, 424, 462], "ζ = 1/2": [22, 26, 29, 41, 61, 63, 65, 68, 70, 70, 79, 79, 83, 86, 87, 96, 98, 104, 104, 105, 123, 125, 125, 130, 134, 138, 138, 143, 145, 148, 154, 156, 162, 162, 164, 165, 166, 166, 174, 175, 179, 187, 188, 189, 193, 195, 204, 208, 209, 214, 214, 215, 245, 250, 251, 257, 259, 262, 306, 320, 368, 373, 404, 414, 427, 461]}, "(ζ, ζ, 0)": {"ζ = 0": [0, 0, 0, 40, 45, 45, 65, 65, 69, 69, 69, 72, 87, 87, 98, 98, 103, 105, 105, 105, 122, 128, 128, 129, 129, 134, 135, 142, 143, 149, 154, 154, 160, 161, 164, 167, 171, 171, 177, 177, 180, 186, 187, 190, 190, 200, 202, 213, 215, 215, 220, 232, 241, 249, 250, 257, 257, 269, 284, 325, 366, 378, 410, 410, 418, 463], "ζ = 1/3*": [31, 31, 37, 47, 52, 52, 63, 67, 67, 77, 78, 78, 88, 89, 89, 94, 94, 96, 108, 109, 122, 122, 128, 128, 138, 138, 139, 140, 145, 145, 153, 153, 160, 164, 165, 165, 165, 165, 174, 177, 177, 188, 188, 188, 195, 200, 202, 202, 209, 213, 213, 218, 250, 250, 252, 254, 260, 260, 313, 313, 370, 370, 398, 426, 426, 457], "ζ = 1/2": [22, 26, 29, 41, 61, 63, 65, 68, 70, 70, 79, 79, 83, 86, 87, 96, 98, 104, 104, 105, 123, 125, 125, 130, 134, 138, 138, 143, 145, 148, 154, 156, 162, 162, 164, 165, 166, 166, 174, 175, 179, 187, 188, 189, 193, 195, 204, 208, 209, 214, 214, 215, 245, 250, 251, 257, 259, 262, 306, 320, 368, 373, 404, 414, 427, 461]}, "(0, 0, ζ)": {"ζ = 0": [0, 0, 0, 40, 45, 45, 65, 65, 69, 69, 69, 72, 87, 87, 98, 98, 103, 103, 105, 105, 128, 128, 129, 129, 129, 131, 135, 142, 149, 153, 154, 154, 160, 164, 164, 171, 171, 173, 177, 177, 180, 187, 187, 190, 190, 190, 213, 213, 215, 215, 217, 232, 249, 250, 257, 257, 269, 269, 284, 285, 378, 410, 410, 418, 418, 420], "ζ = 1/4*": [18, 18, 36, 45, 47, 47, 53, 53, 58, 58, 61, 67, 78, 78, 93, 93, 106, 106, 107, 107, 113, 116, 125, 125, 127, 127, 136, 141, 148, 153, 159, 159, 160, 166, 166, 172, 173, 173, 179, 179, 183, 187, 187, 192, 192, 196, 211, 213, 213, 216, 216, 225, 249, 250, 259, 259, 268, 268, 287, 288, 392, 411, 411, 416, 416, 420], "ζ = 1/2": [28, 28, 28, 28, 49, 49, 49, 49, 56, 56, 59, 59, 82, 82, 82, 82, 93, 93, 106, 106, 106, 106, 125, 125, 125, 125, 139, 139, 148, 148, 165, 165, 165, 165, 170, 170, 178, 178, 178, 178, 190, 190, 192, 192, 192, 192, 215, 215, 215, 215, 216, 216, 250, 250, 264, 264, 264, 264, 290, 290, 412, 412, 413, 413, 413, 413]}}, "density_of_states": {"bin_width_cm-1": 25, "percent_of_modes": [2, 6, 8, 10, 9, 10, 11, 13, 9, 3, 6, 0, 3, 0, 0, 2, 5, 1, 1]}, "mean_frequency_cm-1": 172, "mean_frequency_by_element_cm-1": {"Ba": 101, "O": 370, "F": 187}, "debye_temperature_of_the_mean_frequency_K": 331, "widest_gap_cm-1": 41, "branch_groups": [{"branches": 52, "range_cm-1": [0, 232], "kinetic_energy_percent": {"F": 54, "Ba": 45}}, {"branches": 6, "range_cm-1": [240, 269], "kinetic_energy_percent": {"F": 90}}, {"branches": 2, "range_cm-1": [284, 325], "kinetic_energy_percent": {"F": 87, "Ba": 10}}, {"branches": 6, "range_cm-1": [366, 463], "kinetic_energy_percent": {"O": 83, "F": 13}}], "zero_point_energy_meV_per_atom": 32.0, "vibrational_free_energy_meV_per_atom": {"50 K": 31, "100 K": 26, "200 K": 5, "298 K": -26, "600 K": -166, "1000 K": -410}, "vibrational_entropy_J_per_K_mol_atoms": {"50 K": 5.1, "100 K": 13.3, "200 K": 26.4, "298 K": 35.3, "600 K": 52.1, "1000 K": 64.7}, "isochoric_heat_capacity_J_per_K_mol_atoms": {"50 K": 8.1, "100 K": 15.7, "200 K": 21.5, "298 K": 23.2, "600 K": 24.5, "1000 K": 24.8}, "isochoric_specific_heat_at_298_K_J_per_g_K": 0.376, "mean_on_site_force_constant_N_per_m": {"Ba": 116, "O": 138, "F": 44}, "rms_displacement_along_one_axis_at_298_K_Å": {"Ba": 0.133, "O": 0.125, "F": 0.169}, "rms_displacement_along_one_axis_at_0_K_Å": {"Ba": 0.042, "O": 0.061, "F": 0.077}, "rms_displacement_by_axis_at_298_K_Å": {"Ba": {"c": 0.141, "perpendicular to c": 0.129}, "O": {"c": 0.134, "perpendicular to c": 0.12}, "F": {"c": 0.176, "perpendicular to c": 0.165}}}, "structure": {"cell": {"a": 8.822, "c": 6.568}, "sites": [["Ba", "2b", "1/3", "2/3", 0], ["Ba", "6c", 0.1836, 0.8164, 0.4858], ["O", "2b", "1/3", "2/3", 0.3734], ["F", "6c", 0.1502, 0.8498, 0.079], ["F", "6c", 0.4677, 0.5323, 0.7436]], "relaxed_in": "r²SCAN", "starting_structure": "a calculated one from the Alexandria database"}, "ground_state": {"method": "r²SCAN", "program": "dft", "energy_above_hull_meV_per_atom": 55, "magnetic_order": "none"}, "notes_on_the_results": {"notes": ["The zone's boundary is listed only where a wave doubles the cell. The softest mode there has 76% of its kinetic energy on Ba and 24% on F. F moves furthest.", "The remaining notes are on the crystal's structure and ground state.", "Another structure of this formula, one from the Materials Project in space group P4_2/nmc, lies 30 meV per atom below the crystal."]}, "run_times": {"this_property": ["r²SCAN single point (22 atoms, 48 k-points): 33 s on 4 vCPUs (Intel Xeon).", "r²SCAN single point, 62 runs: from 7 s (22 atoms, 48 k-points) to 58 s (44 atoms, 24 k-points) on 16 vCPUs, summing to 27 min.", "r²SCAN DFPT permittivity and Born charges with their ground state (22 atoms, 36 k-points, further k-points of its own for the field's response): 23 s on 16 vCPUs (Intel Xeon).", "phonopy, phonon spectrum and thermal properties from given force constants (22 atoms): 4 s on 4 vCPUs (AMD EPYC).", "phonopy, phonon density of states from given force constants (22 atoms): 3 s on 4 vCPUs (AMD EPYC).", "phonopy, phonon dispersion from given force constants (22 atoms): 2 s on 4 vCPUs (AMD EPYC).", "Together these used 7.5 vCPU-hours."]}}